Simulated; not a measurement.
{"formula": "Fe2Al3", "space_group": "I4/mmm", "property": "surface energy and work function", "of": {"face": "(1 0 1)", "termination": "half a plane of Al, with Al at 0.55 Å and Fe at 1.15 Å beneath it as cut"}, "method": {"name": "r²SCAN on a slab", "program": "dft", "known_error": "In our r²SCAN tests on four faces of Fe and Ni, work functions were 0.25 to 1.0 eV too low, and Fe's mean surface energy matched measurement; other magnets' are untested."}, "notes": ["The slab was started in the crystal's magnetic order, and no other was tried at the face.", "The surface stress is rough: in our test on one face of a metal, it went from 0.8 to 1.9 N/m with the mesh and the thickness.", "The moments are sizes, for each element's outermost atoms, however deep those lie. Each is within a sphere whose radius is about 0.4 of its atom's shortest bond, so a change in that bond at the face changes the value by that alone.", "The cut leaves half of one plane on each side, and a face that ends in a whole plane can have very different values.", "The cut breaks 37.3 Fe–Al (2.43 to 2.54 Å) and 28.0 Al–Al (2.69 to 2.96 Å) bonds per nm², for the two new faces together.", "The slab is bare and stoichiometric. A learned potential (PET-OMat) chose its cut and starting positions, from which r²SCAN relaxed it. A reconstruction may have been missed, and no other thickness was tried.", "The remaining notes are on the crystal's structure and ground state.", "r²SCAN puts the magnetic metals Cr, Fe and Co too low in energy beside many of their compounds, so one that has been made can seem unstable, most of all where that element is among its competing phases.", "r²SCAN can give a metal moments that are too large, or that the real one lacks, and can choose the wrong order."], "values": {"surface_energy_J_per_m2": 2.13, "work_function_eV": 4.1, "tensile_surface_stress_averaged_over_directions_N_per_m": 1.8, "outer_atoms_move_out_from_slab_middle_A": {"Al": -0.16}, "moment_within_spheres_of_topmost_atoms_μB": {"Fe": {"least": 2.19, "greatest": 2.91}}, "their_moment_within_spheres_in_the_crystal_μB": {"Fe": 1.23}}, "structure": {"cell": {"a": 2.956, "c": 14.215}, "sites": [["Fe", "4e", 0, 0, 0.3987], ["Al", "2a", 0, 0, 0], ["Al", "4e", 0, 0, 0.1894]], "relaxed_in": "r²SCAN", "starting_structure": "a calculated one from the Alexandria database", "slab": {"atoms": 80, "thickness_A": 11.6, "surface_cell": {"a": 5.91, "b": 14.82, "gamma": 78.5}}}, "ground_state": {"method": "r²SCAN", "program": "dft", "energy_above_hull_meV_per_atom": 56, "magnetic_order": "antiferromagnetic"}, "notes_on_the_results": {"notes": ["Another cut of this face gives 2.11 J/m², as the mean of its two sides.", "Another cut of this face gives 2.05 J/m², as the mean of its two sides."]}, "run_times": {"this_property": ["The learned potential PET-OMat, first guess at the structure, which DFT may not use (10 atoms): 8 s on 4 vCPUs (AMD EPYC).", "The learned potential PET-OMat, screening and relaxations of candidate slabs, 3 runs (at most 96 atoms): from 32 s (1 face) to 1.9 min (14 faces) on 16 vCPUs, summing to 3.5 min.", "r²SCAN relaxation in a fixed cell, 6 runs (spin-polarised, cell with vacuum): from 30 s (20 atoms, 81 k-points, 4 steps) to 8.2 min (50 atoms, 35 k-points, 7 steps) on 16 vCPUs (Intel Xeon), summing to 24 min.", "r²SCAN single point, 10 runs (spin-polarised): from 28 s (20 atoms, 169 k-points, cell with vacuum) to 11 min (40 atoms, 80 k-points, cell with vacuum) on 16 vCPUs (Intel Xeon), summing to 42 min.", "Together these used 18 vCPU-hours.", "These runs were for 6 cuts of its faces together."]}}